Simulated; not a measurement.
{"step": "MoHCp(CO)3* → MoH(cyclo[CCHCHCHCH])(CO)3* + H*", "covered_by": "O*, 20 in the cell, or 11.4 a nm²", "abbreviations": {"Cp": "cyclopentadienyl, C5H5"}, "face": "Mo(110)", "about": "Part of a network of reactions for the thermal atomic layer deposition of Mo on itself. The slab was cut from the crystal at rev-vdW-DF2's lattice (a = 3.149 Å), and is 6.7 Å thick, with its lowest 50% of atoms held. In rev-vdW-DF2's tests of this slab with Cl, CO and an adatom, a finer k-mesh than the energies' moved an energy of adsorption by up to 0.03 eV (1.5%), a wider cell (where the site was the same) by 0.02 eV (0.8%), and more held layers by 0.02 eV (0.9%), where the percentages are of those energies' mean size. ", "method": "Plane-wave PAW DFT in our DFT code. rev-vdW-DF2 made the structures and vibrations, from starts that learned potentials proposed, and r²SCAN+rVV10, optB88-vdW and RPBE are single points on those structures. optB88-vdW is close kin to rev-vdW-DF2, so their agreement shows little. RPBE has no dispersion, so it binds large fragments too weakly, to the slab and to each other. A star marks what is adsorbed. Energies are electronic, with no zero-point energy unless they say so. PET-MAD ran with D3 dispersion. The slab is Mo100, with its lowest 50 atoms held, in a cell of 1.75 nm² by 25 Å, with a dipole correction. Its k-mesh is 2×2 shifted for structures and 3×3 for energies, which are extrapolated from a Gaussian smearing of 0.2 eV. Each energy had a search for lower electronic states. rev-vdW-DF2's also tested for a magnet, and the other methods have spin only where it found one. In a bond or a structure the slab's atoms are marked (s) and the layer's (l), and z is from the slab's highest atom under the layer alone. Atoms count as bonded within 1.22 times the sum of their covalent radii plus 0.1 Å, and hollows of different stacking aren't told apart. Wavenumbers are with the slab held still, so by the reduced mass the stretch of a bond to one of its atoms is too low, by up to about half where that atom is much the lighter. The layer is held still too, so the stretch of a heavy atom's bond to one of its light atoms can be several times too low. The layer's copies are spectators, and whatever the equation names is added to them. Every structure has that same count, which stay whole on the slab but are arranged anew, and its energy is taken against the layer alone, as its own search arranged it, which needn't be the lowest way. What is added can squeeze the spectators into the rest of a small cell, which can cost more than on a wide face at this coverage. Only a metal atom that is added, bare or in a complex, may bond to spectators, and not if one of its ligands is their like. Any other bond to one counts as another species, and so as another step. Whether such a layer would form, or last at a process's temperature, isn't tested here. Each reactant and product is at its lowest found, in a cell of its own with the whole layer. But MoHCp(CO)3* was sought by landing the free molecule, so a lower form may lie behind a barrier. A path may pass through such a form, and the values still count from the given one.", "the_layer_alone_in_rev-vdW-DF2": {"copies_by_their_bonds": {"O to 3 Mo": 16, "O to 4 Mo": 4}}, "search": "The learned potential PET-MAD began 18 scans and 40 guesses with the bonds half made, tried tops in 96 further arrangements of the spectators, and refined the lowest. Another search began from a low pose of MoHCp(CO)3* that DFT had relaxed, and DFT also tried pulling that apart. DFT tried only the lowest few paths, and a lower one may exist. Moves between sites, of the spectators too, are taken to be faster than the step.", "known_errors": ["Against 15 barriers of small molecules on Ru, Rh, Ir and NiAl, derived from measurements (three are those of functionals that match molecular beams, one of them RPBE), the mean absolute error was 0.41 eV (46% of the mean size) in rev-vdW-DF2, 0.50 (55%) in r²SCAN+rVV10, 0.35 (39%) in optB88-vdW and 0.16 (18%) in RPBE. On average rev-vdW-DF2 put the 7 from the gas 0.56 eV (77%) too low, the 5 splittings on the surface 0.29 eV (31%) too low and the 3 recombinations 0.28 eV (22%) too high. In rev-vdW-DF2, 29 differences between them of over 0.2 eV (0.87 on average) were 58% off, and 86% had the right sign. So rev-vdW-DF2 missed our pass mark (0.2 eV and 25%, with differences under 50% off and 85% right in sign). RPBE met it. Trends between faces are barely tested. No measured case had a halogen, a precursor or a large ligand, or was on Mo or a silicide.", "In all 26 whole reactions that were checked against tabulated enthalpies (of metal halides, carbonyls and RuO₄), all four methods put the way from the gaseous precursor to the film too far uphill, by a mean 1.6 to 1.9 eV a molecule (47% to 57% of the mean size). Their spread doesn't show this error, and how it's shared among the steps is unknown.", "That check is of clean faces. Among spectators only two values were checked, water's binding among O on Ru and CO's barrier to burning among O on Rh (with 0.44 of a layer, against the measured 0.5), and the mean absolute error was 0.18 eV (20% of the mean size) in rev-vdW-DF2, 0.33 (37%) in r²SCAN+rVV10, 0.18 (21%) in optB88-vdW and 0.27 (30%) in RPBE. These are too few for a pass.", "A lower arrangement may exist. A fragment that is no step's reactant has seldom had such a start.", "Of 161 random states and tops on covered faces, a search twice as long from another seed found one lower by over 0.1 eV for 29 (18%), by 1.12 eV at most, and only a higher one for 25. It found one for 1 of the 2 that had none.", "In 14 random cases with no spin in the narrower cells, VASP's r²SCAN+rVV10 gave the saddles' heights over their two ends within 0.008 eV of this program's on average (1.0% of their mean size), and 0.04 eV at worst."], "outcome": "The top is a saddle that was converged on DFT's forces, with a negative curvature along its mode. DFT relaxations from its two sides gave the structures before and after it. Those could stop at 0.05 eV/Å, so either may be a shelf and no true minimum.", "top_above_the_reactants_eV": {"covered": {"rev-vdW-DF2": 2.36, "r²SCAN+rVV10": 2.5, "optB88-vdW": 2.39, "RPBE": 2.57, "range": "0.21 eV, 9% of their mean size (0.14 eV without RPBE)"}, "clean": {"rev-vdW-DF2": 1.72, "r²SCAN+rVV10": 1.82, "optB88-vdW": 1.82, "RPBE": 2.03}}, "top_above_the_free_molecule_eV": {"covered": {"rev-vdW-DF2": -0.54, "r²SCAN+rVV10": -0.89, "optB88-vdW": -0.4, "RPBE": 2.18, "range": "3.07 eV, 306% of their mean size (0.49 eV without RPBE)", "signs": "differ, but only by RPBE's"}, "clean": {"rev-vdW-DF2": -3.75, "r²SCAN+rVV10": -4.16, "optB88-vdW": -3.42, "RPBE": -0.86}}, "rise_of_the_top_from_the_clean_face_eV": {"rev-vdW-DF2": 3.21, "r²SCAN+rVV10": 3.27, "optB88-vdW": 3.02, "RPBE": 3.04, "range": "0.25 eV, 8% of their mean size (0.25 eV without RPBE)", "signs": "agree"}, "entrance": "PET-MAD pressed the molecule through the layer onto the slab and lifted it off in several ways, and DFT relaxed only the highest point of the lowest one or two, with the height of its centre held and springs that keep its bonds from stretching far, which can raise it. A point whose layer then moved by over 0.8 Å is passed over, so the easiest way in may be lower. It lay 2.9 Å from the slab, and at -0.38 eV against the free molecule in rev-vdW-DF2. So no clear barrier over the gas was seen, but the potential may hide one further in.", "rates": {"about": "By transition-state theory, at kT/h over the highest in free energy of the top and the two sides, with no tunnelling, diffusion or count of equivalent paths. Where two fragments meet, a constant is per site, and is to be multiplied by both coverages. The adsorbate's atoms vibrate harmonically on a rigid slab, with imaginary modes and those under 50 cm⁻¹ raised to that, which understates the entropy of what is loosely bound. They leave out the layer's own vibrations and the entropy of its arrangements. The products apart have no energy here, so no rise to them is counted.", "°C": [200, 300, 400], "forward": {"rev-vdW-DF2_zero_point_change_to_the_top_eV": -0.16, "rev-vdW-DF2_prefactor_over_the_top_at_300_°C_per_s": "3.7e+12", "log10_rate_constant_per_s": {"rev-vdW-DF2": [-10.9, -6.8, -3.9], "r²SCAN+rVV10": [-12.4, -8.0, -4.9], "optB88-vdW": [-11.2, -7.0, -4.1], "RPBE": [-13.2, -8.7, -5.5], "range": [2.3, 1.9, 1.6], "range_without_RPBE": [1.5, 1.2, 1.0]}}, "from_the_gas": {"about": "Of an ideal gas that is trapped at every collision, and then either leaves or takes this step, on 15 sites a nm². It assumes a free way to where the path begins, which may be a ready hole in the layer, so the real chance may be orders of magnitude lower.", "collisions_per_site_and_s_at_10_Pa": [5100.0, 4700.0, 4300.0], "log10_chance_per_collision_if_the_way_in_is_free": {"rev-vdW-DF2": [-0.4, -1.4, -2.1], "r²SCAN+rVV10": [0.0, 0.0, -0.1], "optB88-vdW": [-1.7, -2.6, -3.2], "RPBE": [-29.1, -25.2, -22.4], "range": [29.1, 25.2, 22.3], "range_without_RPBE": [1.7, 2.6, 3.1]}}}, "in_rev-vdW-DF2": {"apart": {"MoHCp(CO)3*": "Mo to 4 Mo; C to 3 Mo; O to 2 Mo; C to 1 Mo; H to 3 Mo", "H*": "H to 3 Mo"}, "along_the_path": {"before": {"eV_against_the_top_on_the_structures_mesh": -1.3, "parting_C6–H7_Å": 1.09, "bonded": "Mo to 3 Mo; C to 3 Mo; O to 2 Mo; H to 1 Mo"}, "top": {"eV_against_the_top_on_the_structures_mesh": 0.0, "parting_C6–H7_Å": 1.62, "bonded": "Mo to 2 Mo; C to 1 Mo; H to 2 Mo; C to 3 Mo; O to 2 Mo; H to 1 Mo"}, "after": {"eV_against_the_top_on_the_structures_mesh": -0.15, "parting_C6–H7_Å": 2.15, "bonded": "Mo to 2 Mo; C to 1 Mo; H to 3 Mo; C to 3 Mo; O to 2 Mo; H to 1 Mo"}}, "at_the_top": {"bonds_to_the_slab_Å": {"Mo1–Mo(s)": [3.04, 3.09], "C6–Mo(s)": [2.28], "H7–Mo(s)": [1.85, 2.11], "C12–Mo(s)": [2.13, 2.15, 2.34], "O13–Mo(s)": [2.07, 2.12], "H18–Mo(s)": [1.91]}, "own_bonds_Å": {"Mo1–C2": 2.38, "Mo1–C4": 2.29, "C2–C4": 1.42, "Mo1–C6": 2.18, "C4–C6": 1.46, "Mo1–C8": 2.31, "C6–C8": 1.45, "Mo1–C10": 2.4, "C2–C10": 1.42, "C8–C10": 1.42, "Mo1–C12": 2.16, "C12–O13": 1.36, "Mo1–C14": 2.01, "C14–O15": 1.15, "Mo1–C16": 2.04, "C16–O17": 1.15, "Mo1–H18": 1.95}, "bader_charge_e": -1.28, "bader_charges_e": {"Mo1": 1.34, "C2": -0.1, "C4": -0.13, "C6": -0.36, "C8": -0.1, "C10": -0.09, "C12": -0.3, "O13": -1.04, "C14": 0.87, "O15": -1.08, "C16": 0.89, "O17": -1.07}, "work_function_eV": {"the_layer_alone": 6.07, "with_it": 5.18}, "wavenumbers_cm-1": "856i 46 58 69 87 92 108 138 149 187 219 325 349 373 374 396 404 409 418 429 453 459 493 514 544 553 586 648 800 815 823 837 848 891 911 929 994 1039 1056 1082 1108 1161 1255 1270 1328 1392 1398 1415 1983 2017 3131 3143 3158 3163", "to_the_nearest_spectators_Å": ["H5–O(l) 1.97", "O13–O(l) 2.44", "O13–O(l) 2.63"], "structure_Å": "Mo1 0.00 0.00 2.67; C2 -0.42 -1.47 4.49; H3 -1.16 -1.28 5.27; C4 -0.67 -2.11 3.25; H5 -1.62 -2.54 2.94; C6 0.56 -2.09 2.48; H7 0.53 -3.18 1.28; C8 1.58 -1.54 3.36; H9 2.63 -1.41 3.11; C10 0.96 -1.12 4.56; H11 1.45 -0.61 5.38; C12 1.52 0.20 1.15; O13 2.83 0.33 1.50; C14 0.96 1.57 3.46; O15 1.60 2.40 3.95; C16 -1.75 0.81 3.33; O17 -2.71 1.23 3.79; H18 -0.91 1.24 1.47; Mo(s) 0.97 -1.68 0.27; Mo(s) 0.14 1.22 -0.12; Mo(s) -0.85 -3.99 -0.11; Mo(s) 2.84 1.75 0.00; Mo(s) 3.74 -0.86 0.01; O(l) -2.13 -3.03 1.10; O(l) 5.20 -0.11 1.17; O(l) 4.27 2.51 1.18"}}, "notes": ["The two faces' tops are bound in unlike ways, so their difference includes a change of path."], "doubts": ["Some of these results are doubtful; see the notes after them."], "notes_on_the_results": {"doubts": ["On PET-MAD 11 of 56 starts of MoHCp(CO)3* broke up, so it may split where it reaches the slab, as most of those starts put it in a ready hole in the layer. Its state is only the lowest that stayed whole.", "In rev-vdW-DF2 1 of 4 starts of MoHCp(CO)3* on the clean face didn't stay as they were. The lowest of those became MoCp(CO)3* + H*, 1.11 eV below the given state, which may be short-lived.", "On PET-MAD 49 of 112 starts of MoHCp(CO)3* on the clean face broke up, so it may split as it lands. Its state is only the lowest that stayed whole."]}, "run_times": ["a search for a fragment's layers with the learned potential PET-MAD (137 atoms): 3,365 s on 16 vCPUs (AMD EPYC).", "anneals by molecular dynamics, and relaxations with a learned potential, and not DFT (120 atoms): 127 s on one shared H100.", "relaxations with a learned potential, and not DFT (120 atoms): 2 s on one shared H100.", "rev-vdW-DF2 relaxation of a slab in our DFT code, 4 runs (120 atoms): 97 to 181 s each on 16 vCPUs (AMD EPYC).", "rev-vdW-DF2 single point on a slab in our DFT code, with a search for lower electronic states, 3 runs (120 atoms): 42 to 709 s each on 16 vCPUs (AMD EPYC).", "a search for a fragment's poses with the learned potential PET-MAD (118 atoms): 1,747 s on 16 vCPUs (AMD EPYC).", "a search for a step's saddles with the learned potential PET-MAD, 3 runs (118 to 138 atoms): 1,988 to 2,793 s each on 16 vCPUs (AMD EPYC, Intel Xeon).", "a search for a fragment's poses among spectators with the learned potential PET-MAD (138 atoms): 1,302 s on 16 vCPUs (AMD EPYC).", "rev-vdW-DF2 search for a saddle and its ends in our DFT code, with the learned potential PET-MAD choosing the steps, 3 runs (138 atoms): 1,116 to 3,210 s each on 16 vCPUs (AMD EPYC, Intel Xeon).", "r²SCAN+rVV10 single point on a slab in our DFT code, with a search for lower electronic states, 2 runs (120 to 138 atoms): 326 to 504 s each on 16 vCPUs (AMD EPYC, Intel Xeon).", "optB88-vdW single point on a slab in our DFT code, with a search for lower electronic states, 2 runs (120 to 138 atoms): 104 to 208 s each on 16 vCPUs (AMD EPYC, Intel Xeon).", "RPBE single point on a slab in our DFT code, with a search for lower electronic states, 2 runs (120 to 138 atoms): 114 to 148 s each on 16 vCPUs (AMD EPYC, Intel Xeon).", "a run of our DFT code that needed more memory (138 atoms): 1,431 s on 16 vCPUs (Intel Xeon).", "rev-vdW-DF2 single point on a slab in our DFT code, with a search for lower electronic states (138 atoms): 455 s on 32 vCPUs (Intel Xeon).", "rev-vdW-DF2 force constants of an adsorbate by finite differences in our DFT code, 3 runs (138 atoms): 1,458 to 1,681 s each on 16 vCPUs (AMD EPYC)."]}